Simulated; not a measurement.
{"series": "Core levels after a step on several surfaces: first HfBr₄ binds at X–H and loses Br as HBr; and in this step the grafted group loses Br as HBr to another X–H", "what_changes": "the surface", "about": "These values are gathered from the members' own records, and the series may have further members that aren't given here. A pair of members is compared in the methods that have both. The methods disagree on it if two put it in opposite orders, each by more than any stated margin, and it's otherwise too close to tell if one is within that margin. Signs are counted likewise. A percentage is null where the mean size is within the margin. Agreement between methods doesn't show that they're right.", "quantities": [{"quantity": "Hf 4f7/2 binding energy from the clean face's vacuum level, in eV", "methods_and_checks": ["Plane-wave PAW DFT in VASP 6.6.1, as the difference of total energies with and without a core hole, corrected on a surface for the hole's periodic images. Each functional takes the same structure, which r²SCAN+rVV10 in our DFT code relaxed, mostly from a learned potential's proposal. Each element's binding energies are tied to one measured line, so the functionals' agreement on their size shows little, and it's their changes between members that test them. The runs have a frozen core, and on our test molecules r²SCAN's 2p shifts of Al, Si, P and S were on average 6 to 7% larger than all-electron PySCF's, by up to 0.6 eV, and some metals' were off by as large a share or more. A small shift whose initial- and final-state parts nearly cancel can be off by a larger one. A member with unlike atoms of an element gives the sort that its note names. Unless the quantity names an element, that atom can be of another element from one member to the next, as the one that binds comes first. Outside metals each face has its own zero, its vacuum level, so a change of binding energy between faces includes that of their potentials, and spectra wouldn't show it as it stands. Members can differ in their site and coverage, and their own records have the known errors."], "members": [{"member": "amorphous SiO₂ with 4.1 OH per nm²", "note": "4f7/2 of Hf in Br2Hf, bonded to 2 Br, and to 2 O of the surface; its sort is unchecked against measurements", "r²SCAN": 23.17, "HSE06": 23.19, "PBEsol": 22.77}, {"member": "hydroxylated monoclinic HfO₂(-111), with 2.3 terminal OH and 2.3 bridging OH per nm²", "note": "4f7/2 of Hf in Br2Hf, bonded to 2 Br, and to 3 O of the surface; its own record has a doubt; its sort is unchecked against measurements", "r²SCAN": 21.24, "HSE06": 21.23, "PBEsol": 20.89}], "agreement": {"margin": 0.1, "all methods": {"on_each_member's_sign": {"agree": 2, "disagree": 0}, "on_each_pair's_order": {"agree": 1, "disagree": 0}}, "HSE06 against r²SCAN": {"on_each_member's_sign": {"agree": 2, "disagree": 0}, "on_each_pair's_order": {"agree": 1, "disagree": 0}, "mean_difference": 0.005, "mean_absolute_difference_as_percent_of_the_mean_size": 0.1, "mean_absolute_difference_in_changes_between_members_as_percent_of_their_mean_size": 1.6}, "PBEsol against r²SCAN": {"on_each_member's_sign": {"agree": 2, "disagree": 0}, "on_each_pair's_order": {"agree": 1, "disagree": 0}, "mean_difference": -0.375, "mean_absolute_difference_as_percent_of_the_mean_size": 1.7, "mean_absolute_difference_in_changes_between_members_as_percent_of_their_mean_size": 2.6}}}, {"quantity": "Br 3d5/2 binding energy from the clean face's vacuum level, in eV", "methods_and_checks": ["Plane-wave PAW DFT in VASP 6.6.1, as the difference of total energies with and without a core hole, corrected on a surface for the hole's periodic images. Each functional takes the same structure, which r²SCAN+rVV10 in our DFT code relaxed, mostly from a learned potential's proposal. Each element's binding energies are tied to one measured line, so the functionals' agreement on their size shows little, and it's their changes between members that test them. The runs have a frozen core, and on our test molecules r²SCAN's 2p shifts of Al, Si, P and S were on average 6 to 7% larger than all-electron PySCF's, by up to 0.6 eV, and some metals' were off by as large a share or more. A small shift whose initial- and final-state parts nearly cancel can be off by a larger one. A member with unlike atoms of an element gives the sort that its note names. Unless the quantity names an element, that atom can be of another element from one member to the next, as the one that binds comes first. Outside metals each face has its own zero, its vacuum level, so a change of binding energy between faces includes that of their potentials, and spectra wouldn't show it as it stands. Members can differ in their site and coverage, and their own records have the known errors."], "members": [{"member": "amorphous SiO₂ with 4.1 OH per nm²", "note": "3d5/2 of Br in Br2Hf, bonded to Hf; its sort is unchecked against measurements", "r²SCAN": 75.54, "HSE06": 75.59, "PBEsol": 75.52}, {"member": "hydroxylated monoclinic HfO₂(-111), with 2.3 terminal OH and 2.3 bridging OH per nm²", "note": "3d5/2 of Br in Br2Hf, bonded to Hf, and to Hf of the surface; its own record has a doubt; its sort is unchecked against measurements", "r²SCAN": 73.75, "HSE06": 73.78, "PBEsol": 73.78}], "agreement": {"margin": 0.1, "all methods": {"on_each_member's_sign": {"agree": 2, "disagree": 0}, "on_each_pair's_order": {"agree": 1, "disagree": 0}}, "HSE06 against r²SCAN": {"on_each_member's_sign": {"agree": 2, "disagree": 0}, "on_each_pair's_order": {"agree": 1, "disagree": 0}, "mean_difference": 0.04, "mean_absolute_difference_as_percent_of_the_mean_size": 0.1, "mean_absolute_difference_in_changes_between_members_as_percent_of_their_mean_size": 1.1}, "PBEsol against r²SCAN": {"on_each_member's_sign": {"agree": 2, "disagree": 0}, "on_each_pair's_order": {"agree": 1, "disagree": 0}, "mean_difference": 0.005, "mean_absolute_difference_as_percent_of_the_mean_size": 0.0, "mean_absolute_difference_in_changes_between_members_as_percent_of_their_mean_size": 2.8}}}, {"quantity": "shift from the substrate's own line, of a surface atom that the species has changed, in eV", "methods_and_checks": ["Plane-wave PAW DFT in VASP 6.6.1, as the difference of total energies with and without a core hole, corrected on a surface for the hole's periodic images. Each functional takes the same structure, which r²SCAN+rVV10 in our DFT code relaxed, mostly from a learned potential's proposal. Each element's binding energies are tied to one measured line, so the functionals' agreement on their size shows little, and it's their changes between members that test them. The runs have a frozen core, and on our test molecules r²SCAN's 2p shifts of Al, Si, P and S were on average 6 to 7% larger than all-electron PySCF's, by up to 0.6 eV, and some metals' were off by as large a share or more. A small shift whose initial- and final-state parts nearly cancel can be off by a larger one. A member with unlike atoms of an element gives the sort that its note names. Unless the quantity names an element, that atom can be of another element from one member to the next, as the one that binds comes first. Outside metals each face has its own zero, its vacuum level, so a change of binding energy between faces includes that of their potentials, and spectra wouldn't show it as it stands. Members can differ in their site and coverage, and their own records have the known errors."], "members": [{"member": "amorphous SiO₂ with 4.1 OH per nm²", "note": "1s of surface O bonded to Si, and to Hf of the species; its sort is unchecked against measurements", "r²SCAN": -0.66, "HSE06": -0.63, "PBEsol": -0.6}, {"member": "hydroxylated monoclinic HfO₂(-111), with 2.3 terminal OH and 2.3 bridging OH per nm²", "note": "4f7/2 of surface Hf bonded to 6 O, and to Br of the species; its own record has a doubt; its sort is unchecked against measurements", "r²SCAN": 0.09, "HSE06": 0.1, "PBEsol": 0.06}], "agreement": {"margin": 0.1, "all methods": {"on_each_member's_sign": {"agree": 1, "disagree": 0, "too_close_to_tell": 1}, "on_each_pair's_order": {"agree": 1, "disagree": 0}}, "HSE06 against r²SCAN": {"on_each_member's_sign": {"agree": 1, "disagree": 0, "too_close_to_tell": 1}, "on_each_pair's_order": {"agree": 1, "disagree": 0}, "mean_difference": 0.02, "mean_absolute_difference_as_percent_of_the_mean_size": 5.3, "mean_absolute_difference_in_changes_between_members_as_percent_of_their_mean_size": 2.7}, "PBEsol against r²SCAN": {"on_each_member's_sign": {"agree": 1, "disagree": 0, "too_close_to_tell": 1}, "on_each_pair's_order": {"agree": 1, "disagree": 0}, "mean_difference": 0.015, "mean_absolute_difference_as_percent_of_the_mean_size": 12.0, "mean_absolute_difference_in_changes_between_members_as_percent_of_their_mean_size": 12.0}}}]}